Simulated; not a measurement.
{"material": "amorphous Bi₅₃Ga₂₁Ta₁₈Pb₈ oxide", "family": "optical oxide films and glasses", "design": {"base": "Bi", "second": "Ta", "second_percent": 18, "third": "Ga", "third_percent": 21, "fourth": "Pb", "fourth_percent": 8}, "nominal_atomic_percent": {"Bi": 20.08, "Ga": 7.95, "O": 62.12, "Pb": 3.03, "Ta": 6.82}, "method": "One cell of this glass, which learned potentials quenched from the melt and DFT then relaxed. One cell's values scatter about the glass's. Springs kept the hot anions from pairing. So fast a quench leaves more disorder than a real glass has, and the composition may really crystallise or unmix. VASP then calculated the cells in r²SCAN+rVV10 at one k-point, without spin. A cell counts as relaxed if no force is over 0.15 eV/Å. A learned potential proposes how the ions follow a strain or a field, and directions in which it slides are pinned. That can leave one cell's modulus a fifth too high. The moduli are Voigt's averages, an upper bound. Neighbours are counted within 1.32 times the cation's usual distance to its three nearest anions, and their means are over the cations. The mean bond length averages each kind of bond's median. The formation energy is from the elements' crystals and molecules, whose runs had their own cutoff and k-meshes, with no correction. The electrons' responses are plain r²SCAN's. The spectrum is of independent electrons on a finer mesh, with the empty bands raised by HSE06's shift. Tauc's line is fitted where α is 30,000 to 200,000 per cm, and no gap is given where it ends well below the cells' lowest transitions. The index is at 633 nm, from ε∞ in a finite field, with that spectrum's dispersion.", "check_against_measurements": {"summary": "Against measurements on dense films and bulk glasses of oxides and oxynitrides, this method's mean error, and its root-mean-square error in a change, were: density 1% low and 5% (45 cases); Young's modulus 18% low and 21% (29 cases); index 1% high and 3% (34 cases); dielectric constant κ 3% low and 37% (76 cases); Tauc gap 13% low and 23% (31 cases, and 1 with no value). Over amorphous materials of all sorts, they were 1% high and 2% for 50 bond lengths, and 1% high and 13% for 53 coordination numbers. No formation energy or thermal conductivity was compared.", "properties": {"density": {"bar": "met", "least_change_taken_as_resolved": "12%"}, "Young's modulus": {"bar": "missed, with an error in a change of 21% (23% among films), against a bar of 11% and 64% for predicting no change", "least_change_taken_as_resolved": "26%"}, "refractive index": {"bar": "missed, with an error in a change of 4.1% among films, against a bar of 3.5% and 19% for predicting no change", "least_change_taken_as_resolved": "7%"}, "dielectric constant κ": {"bar": "missed, with an error in a change of 37% (45% among films), against a bar of 15% and 90% for predicting no change", "least_change_taken_as_resolved": "57%"}, "Tauc gap": {"bar": "missed, with an error in a change of 23%, against a bar of 9% and 39% for predicting no change", "least_change_taken_as_resolved": "26%"}, "mean bond length": {"bar": "missed, with an error in a change of 2.7% among films, against a bar of 2% and 22% for predicting no change", "least_change_taken_as_resolved": "4%"}, "mean coordination number": {"bar": "missed, with an error in a change of 13% (15% among films), against a bar of 10% and 69% for predicting no change", "least_change_taken_as_resolved": "17%"}}}, "atoms_in_the_cell": {"Bi": 20, "Ga": 8, "O": 60, "Pb": 3, "Ta": 6}, "density_g_per_cm3": 7.76, "youngs_modulus_gpa": 47.272, "mean_coordination": 5.081, "mean_bond_length_angstrom": 2.181, "formation_energy_ev_per_atom": -1.821, "bulk_modulus_gpa": 37.282, "shear_modulus_gpa": 18.341, "failures": [], "structure_from_the_learned_potential": {"cubic_cell_side_angstrom": 11.827, "positions_angstrom": {"Bi": [[1.641, 4.08, 3.482], [10.104, 5.077, 10.553], [2.902, 10.384, 0.065], [8.84, 8.153, 0.569], [5.129, 3.322, 2.741], [2.573, 11.482, 7.014], [3.991, 6.187, 5.372], [10.307, 9.065, 7.247], [6.539, 9.709, 6.654], [8.033, 5.963, 6.82], [8.754, 0.896, 1.388], [8.161, 1.969, 4.919], [10.369, 4.252, 2.348], [1.45, 6.059, 8.225], [6.318, 10.711, 10.384], [1.162, 7.999, 1.944], [2.156, 0.599, 3.311], [0.405, 2.166, 0.123], [9.671, 11.188, 9.975], [3.977, 9.458, 4.206]], "Ga": [[1.168, 8.696, 5.455], [7.266, 7.835, 9.357], [0.093, 11.016, 1.24], [5.423, 2.915, 6.344], [1.119, 9.222, 8.867], [7.241, 8.52, 3.758], [3.282, 7.48, 10.768], [1.375, 5.29, 0.139]], "O": [[9.719, 11.298, 7.777], [2.754, 4.173, 8.494], [10.784, 0.409, 0.509], [0.51, 5.393, 1.78], [6.001, 2.746, 4.575], [2.856, 9.396, 1.98], [3.555, 6.535, 7.709], [2.27, 3.707, 11.745], [2.425, 4.797, 5.778], [2.182, 7.522, 4.494], [0.245, 2.717, 2.183], [1.673, 0.263, 1.147], [1.538, 2.361, 5.056], [0.024, 10.707, 3.029], [8.059, 9.529, 10.072], [2.333, 6.865, 0.456], [0.347, 5.417, 10.394], [6.946, 2.123, 6.99], [4.493, 11.722, 0.592], [0.78, 8.268, 7.227], [7.229, 7.215, 11.14], [7.448, 7.599, 2.169], [4.227, 5.032, 3.521], [2.424, 10.465, 8.846], [1.88, 7.737, 9.665], [11.156, 9.379, 9.219], [10.189, 6.112, 6.134], [7.704, 0.438, 9.895], [5.259, 4.725, 6.705], [0.36, 11.187, 6.978], [8.673, 9.255, 4.644], [9.128, 4.343, 7.723], [4.262, 6.003, 10.337], [8.77, 3.928, 5.069], [9.158, 11.148, 2.711], [10.307, 8.393, 2.375], [5.289, 3.568, 9.313], [10.768, 1.309, 9.329], [8.691, 7.555, 8.145], [11.271, 9.098, 5.034], [6.307, 8.016, 5.303], [3.767, 2.259, 6.757], [3.252, 2.393, 2.833], [10.315, 2.054, 6.341], [2.172, 10.249, 5.177], [10.426, 3.486, 0.113], [4.472, 8.691, 11.467], [0.258, 4.061, 7.122], [9.159, 2.347, 2.841], [4.114, 11.478, 3.323], [5.982, 8.922, 8.511], [4.615, 10.291, 6.192], [6.128, 9.902, 3.192], [0.555, 9.46, 0.396], [1.203, 1.673, 7.772], [9.8, 6.285, 0.386], [11.395, 4.267, 4.371], [6.592, 1.066, 2.424], [6.951, 10.694, 0.661], [6.523, 6.12, 8.65]], "Pb": [[5.6, 6.899, 0.761], [3.324, 2.626, 10.026], [7.64, 2.7, 8.984]], "Ta": [[11.177, 0.893, 7.559], [10.465, 4.265, 6.097], [2.034, 3.106, 6.708], [5.714, 11.35, 1.996], [10.206, 9.762, 3.56], [4.816, 5.306, 8.625]]}}, "structure_relaxed_by_dft": {"cubic_cell_side_angstrom": 11.658, "positions_angstrom": {"Bi": [[1.728, 4.055, 3.355], [9.984, 5.246, 10.343], [2.585, 10.302, 11.651], [8.721, 8.155, 0.655], [5.236, 3.225, 2.604], [2.838, 11.294, 7.044], [4.172, 6.047, 5.364], [10.04, 8.664, 7.257], [6.383, 9.377, 6.629], [7.966, 5.675, 6.853], [8.393, 1.105, 1.17], [8.168, 1.881, 4.835], [10.228, 4.287, 2.307], [1.454, 6.026, 8.037], [6.093, 10.418, 10.141], [0.844, 7.852, 1.856], [2.102, 0.628, 3.263], [0.293, 2.266, 0.002], [9.519, 10.912, 9.863], [3.614, 9.184, 3.969]], "Ga": [[0.865, 8.962, 5.31], [7.197, 7.49, 9.375], [11.532, 11.075, 1.265], [5.481, 2.814, 6.23], [1.089, 9.259, 8.612], [7.051, 8.311, 3.684], [3.323, 7.506, 10.509], [1.527, 5.283, 0.056]], "O": [[9.678, 11.011, 7.652], [2.823, 4.046, 8.354], [10.453, 0.645, 0.428], [0.598, 5.357, 1.695], [6.069, 2.649, 4.472], [2.545, 9.391, 1.973], [3.625, 6.388, 7.635], [2.383, 3.667, 11.595], [2.463, 4.74, 5.66], [1.596, 7.819, 4.075], [0.221, 2.744, 2.117], [1.509, 0.399, 0.99], [1.635, 2.304, 4.903], [11.464, 10.957, 3.087], [7.922, 9.288, 9.865], [2.374, 6.904, 0.385], [0.452, 5.292, 10.151], [7.0, 2.06, 6.912], [4.323, 11.557, 0.513], [0.71, 8.158, 7.003], [7.174, 7.009, 11.18], [7.523, 7.264, 2.258], [4.436, 4.97, 3.496], [2.606, 10.288, 8.94], [1.897, 7.713, 9.406], [10.964, 9.072, 9.148], [10.167, 6.014, 6.197], [7.602, 0.341, 9.656], [5.32, 4.645, 6.602], [0.63, 10.824, 7.286], [8.196, 9.488, 4.534], [9.153, 4.102, 7.695], [4.261, 5.929, 10.261], [8.731, 3.874, 5.051], [8.841, 11.097, 2.401], [10.13, 8.45, 2.584], [5.202, 3.334, 9.265], [10.685, 1.269, 9.196], [8.741, 7.074, 8.376], [10.804, 9.581, 5.215], [6.274, 7.671, 5.269], [3.84, 2.139, 6.626], [3.331, 2.374, 2.737], [10.355, 1.92, 6.204], [2.084, 10.369, 5.064], [10.143, 3.591, 0.095], [4.5, 8.718, 11.249], [0.38, 3.948, 7.087], [8.88, 2.456, 2.717], [4.079, 11.238, 3.306], [5.853, 8.44, 8.461], [4.431, 9.844, 6.164], [5.741, 9.297, 2.738], [0.251, 9.542, 0.365], [1.311, 1.574, 7.608], [10.002, 6.507, 0.37], [11.342, 4.246, 4.319], [6.396, 0.938, 2.378], [6.807, 10.512, 0.514], [6.556, 5.72, 8.696]], "Pb": [[5.451, 6.967, 0.97], [3.247, 2.408, 9.938], [7.608, 2.577, 8.99]], "Ta": [[11.122, 0.748, 7.49], [10.451, 4.157, 6.043], [2.122, 3.042, 6.594], [5.509, 11.056, 1.875], [9.835, 9.95, 3.578], [4.75, 5.104, 8.634]]}}, "run_times": ["melt and quench on the learned potential PET-MAD-S 1.6 (with VASP's single points, to correct its pressure), 6 runs (97 to 103 atoms): 7,328 to 8,824 s each on 4 vCPUs (AMD EPYC).", "r²SCAN+rVV10 relaxation in VASP, 6 runs (97 to 103 atoms): 1,484 to 4,499 s each on 16 vCPUs (AMD EPYC, Intel Xeon).", "r²SCAN response to a field in VASP, 3 runs (103 atoms): 1,047 to 7,918 s each on 16 vCPUs (AMD EPYC, Intel Xeon).", "r²SCAN response to a field in VASP (again, by damped steps, as the Born charges had missed their sum rule), 2 runs (103 atoms): 4,337 to 5,627 s each on 16 vCPUs (AMD EPYC).", "r²SCAN+rVV10 force constants in VASP, 3 runs (103 atoms): 1,371 to 2,946 s each on 16 vCPUs (AMD EPYC).", "r²SCAN+rVV10 elastic constants in VASP, 6 runs (97 to 103 atoms): 1,836 to 4,001 s each on 16 vCPUs (AMD EPYC, Intel Xeon).", "HSE06 levels in VASP, 4 runs (98 to 103 atoms): 278 to 359 s each on 16 vCPUs (AMD EPYC, Intel Xeon).", "r²SCAN optical spectrum in VASP, 4 runs (98 to 103 atoms): 652 to 1,171 s each on 16 vCPUs (AMD EPYC, Intel Xeon).", "r²SCAN response to a field in VASP, with no result: 6,392 s on 16 vCPUs (Intel Xeon).", "r²SCAN response to a field in VASP (again, by damped steps, as the Born charges had missed their sum rule), with no result: 4,430 s on 16 vCPUs (Intel Xeon)."]}